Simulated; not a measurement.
{"material": "amorphous Ta₅₇Nb₂₉Hf₁₄ oxide", "family": "optical oxide films and glasses", "design": {"base": "Ta", "second": "Nb", "second_percent": 29, "third": "Hf", "third_percent": 14, "fourth": null, "fourth_percent": 0}, "nominal_atomic_percent": {"Hf": 4.08, "Nb": 8.45, "O": 70.85, "Ta": 16.62}, "method": "One cell of this glass, which learned potentials quenched from the melt and DFT then relaxed. One cell's values scatter about the glass's. Springs kept the hot anions from pairing. So fast a quench leaves more disorder than a real glass has, and the composition may really crystallise or unmix. VASP then calculated the cells in r²SCAN+rVV10 at one k-point, without spin. A cell counts as relaxed if no force is over 0.15 eV/Å. A learned potential proposes how the ions follow a strain or a field, and directions in which it slides are pinned. That can leave one cell's modulus a fifth too high. The moduli are Voigt's averages, an upper bound. Neighbours are counted within 1.32 times the cation's usual distance to its three nearest anions, and their means are over the cations. The mean bond length averages each kind of bond's median. The formation energy is from the elements' crystals and molecules, whose runs had their own cutoff and k-meshes, with no correction. The electrons' responses are plain r²SCAN's. The spectrum is of independent electrons on a finer mesh, with the empty bands raised by HSE06's shift. Tauc's line is fitted where α is 30,000 to 200,000 per cm, and no gap is given where it ends well below the cells' lowest transitions. The index is at 633 nm, from ε∞ in a finite field, with that spectrum's dispersion.", "check_against_measurements": {"summary": "Against measurements on dense films and bulk glasses of oxides and oxynitrides, this method's mean error, and its root-mean-square error in a change, were: density 1% low and 5% (45 cases); Young's modulus 18% low and 21% (29 cases); index 1% high and 3% (34 cases); dielectric constant κ 3% low and 37% (76 cases); Tauc gap 13% low and 23% (31 cases, and 1 with no value). Over amorphous materials of all sorts, they were 1% high and 2% for 50 bond lengths, and 1% high and 13% for 53 coordination numbers. No formation energy or thermal conductivity was compared.", "properties": {"density": {"bar": "met", "least_change_taken_as_resolved": "12%"}, "Young's modulus": {"bar": "missed, with an error in a change of 21% (23% among films), against a bar of 11% and 64% for predicting no change", "least_change_taken_as_resolved": "26%"}, "refractive index": {"bar": "missed, with an error in a change of 4.1% among films, against a bar of 3.5% and 19% for predicting no change", "least_change_taken_as_resolved": "7%"}, "dielectric constant κ": {"bar": "missed, with an error in a change of 37% (45% among films), against a bar of 15% and 90% for predicting no change", "least_change_taken_as_resolved": "57%"}, "Tauc gap": {"bar": "missed, with an error in a change of 23%, against a bar of 9% and 39% for predicting no change", "least_change_taken_as_resolved": "26%"}, "mean bond length": {"bar": "missed, with an error in a change of 2.7% among films, against a bar of 2% and 22% for predicting no change", "least_change_taken_as_resolved": "4%"}, "mean coordination number": {"bar": "missed, with an error in a change of 13% (15% among films), against a bar of 10% and 69% for predicting no change", "least_change_taken_as_resolved": "17%"}}}, "atoms_in_the_cell": {"Hf": 4, "Nb": 8, "O": 68, "Ta": 16}, "density_g_per_cm3": 6.92, "youngs_modulus_gpa": 98.748, "mean_coordination": 5.786, "mean_bond_length_angstrom": 1.987, "formation_energy_ev_per_atom": -3.066, "static_dielectric_constant": 19.721, "refractive_index": 2.149, "tauc_gap_ev": 4.361, "bulk_modulus_gpa": 76.327, "shear_modulus_gpa": 38.442, "electronic_dielectric_constant": 4.417, "hse06_gap_between_levels_at_gamma_ev": 4.313, "failures": [], "structure_from_the_learned_potential": {"cubic_cell_side_angstrom": 10.995, "positions_angstrom": {"Hf": [[1.196, 2.002, 0.56], [7.7, 4.067, 4.26], [4.066, 5.141, 3.485], [10.515, 0.002, 3.879]], "Nb": [[10.936, 3.492, 5.383], [0.476, 10.053, 9.836], [0.604, 6.514, 4.176], [4.732, 8.056, 0.953], [7.489, 9.199, 10.065], [10.496, 4.456, 1.75], [7.688, 9.712, 2.439], [9.739, 10.463, 7.257]], "O": [[4.591, 6.612, 2.098], [7.005, 8.319, 3.538], [0.635, 3.211, 7.19], [6.602, 8.402, 1.015], [10.772, 10.509, 5.779], [9.707, 5.341, 0.132], [4.664, 3.57, 2.296], [6.898, 1.752, 8.36], [9.203, 8.619, 1.508], [9.338, 8.388, 6.527], [1.265, 3.853, 1.325], [5.914, 5.035, 4.313], [3.806, 8.101, 7.469], [5.36, 1.671, 6.228], [9.751, 7.228, 3.992], [4.921, 5.652, 7.774], [6.919, 4.481, 9.645], [0.98, 7.884, 5.418], [1.684, 6.993, 8.127], [4.327, 1.043, 3.527], [0.194, 4.522, 3.713], [10.187, 2.558, 1.213], [9.169, 3.611, 5.554], [4.338, 6.507, 5.313], [10.987, 1.923, 4.372], [9.115, 9.763, 9.296], [4.395, 3.101, 8.711], [9.475, 1.447, 7.032], [7.739, 10.625, 0.338], [7.862, 10.655, 6.678], [6.434, 10.973, 2.614], [7.24, 2.279, 1.12], [0.248, 5.605, 5.903], [10.053, 6.427, 8.365], [0.043, 6.447, 1.976], [3.468, 9.073, 4.284], [4.685, 0.362, 8.672], [7.9, 6.036, 5.25], [2.302, 10.123, 10.07], [10.957, 0.271, 0.178], [8.865, 9.745, 4.124], [3.365, 3.536, 4.738], [6.613, 4.067, 6.558], [0.051, 0.463, 8.547], [2.707, 1.758, 10.113], [0.649, 2.879, 9.652], [2.781, 1.944, 7.035], [0.247, 8.236, 10.6], [4.884, 1.129, 0.636], [9.116, 4.02, 8.369], [9.161, 0.342, 2.344], [6.607, 9.558, 8.531], [2.599, 4.805, 8.858], [3.976, 7.112, 10.341], [8.81, 4.403, 2.674], [2.299, 6.153, 3.551], [5.108, 9.533, 10.493], [2.273, 0.878, 1.781], [7.373, 6.354, 7.781], [6.796, 2.436, 3.707], [9.057, 1.759, 9.899], [2.356, 0.513, 4.799], [5.077, 10.194, 6.14], [3.677, 9.409, 1.715], [6.344, 7.899, 5.956], [0.984, 9.96, 3.081], [0.223, 9.118, 8.014], [8.317, 7.333, 10.292]], "Ta": [[2.4, 2.952, 8.582], [6.14, 3.439, 8.299], [0.155, 7.37, 7.151], [3.467, 6.539, 8.634], [6.078, 5.937, 6.141], [8.724, 1.328, 0.703], [10.007, 7.294, 0.576], [4.444, 8.47, 5.747], [5.598, 1.938, 2.295], [2.77, 10.577, 3.149], [6.177, 0.205, 7.333], [3.69, 1.814, 5.335], [10.108, 2.444, 8.467], [8.425, 5.697, 9.079], [4.044, 0.061, 10.346], [8.321, 7.934, 4.939]]}}, "structure_relaxed_by_dft": {"cubic_cell_side_angstrom": 10.929, "positions_angstrom": {"Hf": [[1.168, 2.021, 0.572], [7.669, 4.038, 4.326], [4.03, 5.108, 3.49], [10.506, 10.924, 3.832]], "Nb": [[0.053, 3.493, 5.314], [0.449, 9.995, 9.769], [0.632, 6.55, 4.139], [4.721, 7.984, 0.949], [7.38, 9.14, 10.005], [10.424, 4.458, 1.752], [7.658, 9.675, 2.422], [9.656, 10.406, 7.199]], "O": [[4.585, 6.58, 2.119], [6.962, 8.269, 3.52], [0.673, 3.174, 7.15], [6.588, 8.329, 1.034], [10.719, 10.463, 5.737], [9.586, 5.307, 0.125], [4.623, 3.563, 2.291], [6.876, 1.66, 8.338], [9.157, 8.613, 1.475], [9.301, 8.348, 6.507], [1.274, 3.862, 1.339], [5.876, 5.02, 4.301], [3.814, 8.013, 7.441], [5.332, 1.783, 6.307], [9.72, 7.214, 3.964], [4.858, 5.492, 7.674], [6.841, 4.38, 9.499], [1.034, 7.883, 5.419], [1.665, 6.972, 8.165], [4.295, 1.039, 3.525], [0.248, 4.562, 3.686], [10.117, 2.573, 1.232], [9.224, 3.612, 5.533], [4.285, 6.485, 5.285], [0.05, 1.932, 4.289], [9.017, 9.728, 9.214], [4.348, 3.016, 8.669], [9.352, 1.436, 6.972], [7.68, 10.572, 0.34], [7.773, 10.553, 6.56], [6.397, 10.924, 2.628], [7.198, 2.301, 1.122], [0.308, 5.612, 5.891], [9.95, 6.409, 8.33], [0.048, 6.437, 1.931], [3.549, 8.978, 4.126], [4.64, 0.321, 8.669], [7.873, 6.031, 5.236], [2.274, 10.009, 10.014], [10.843, 0.285, 0.179], [8.846, 9.688, 4.091], [3.283, 3.473, 4.757], [6.682, 4.062, 6.464], [0.038, 0.492, 8.481], [2.678, 1.688, 10.086], [0.635, 2.866, 9.615], [2.737, 1.806, 7.021], [0.245, 8.173, 10.497], [4.86, 1.097, 0.667], [9.077, 4.032, 8.284], [9.121, 0.367, 2.343], [6.549, 9.457, 8.417], [2.568, 4.74, 8.802], [4.011, 7.014, 10.291], [8.78, 4.399, 2.729], [2.309, 6.178, 3.484], [5.18, 9.436, 10.406], [2.216, 0.882, 1.797], [7.264, 6.371, 7.756], [6.758, 2.418, 3.744], [9.0, 1.817, 9.835], [2.323, 0.431, 4.778], [4.881, 10.257, 6.078], [3.658, 9.424, 1.563], [6.28, 7.913, 5.916], [0.991, 9.808, 3.039], [0.231, 9.091, 7.964], [8.216, 7.298, 10.23]], "Ta": [[2.377, 2.872, 8.543], [6.068, 3.33, 8.136], [0.153, 7.315, 7.125], [3.44, 6.454, 8.592], [6.032, 5.923, 6.121], [8.681, 1.326, 0.682], [9.925, 7.26, 0.546], [4.397, 8.447, 5.698], [5.591, 1.946, 2.295], [2.762, 10.498, 3.108], [6.113, 0.163, 7.31], [3.671, 1.744, 5.336], [10.055, 2.445, 8.376], [8.32, 5.644, 9.039], [4.003, 10.923, 10.349], [8.272, 7.917, 4.915]]}}, "run_times": ["melt and quench on the learned potential PET-MAD-S 1.6 (with VASP's single points, to correct its pressure), 4 runs (96 to 103 atoms): 5,832 to 7,157 s each on 4 vCPUs (AMD EPYC).", "r²SCAN+rVV10 relaxation in VASP, 6 runs (96 to 103 atoms): 646 to 1,594 s each on 16 vCPUs (AMD EPYC, Intel Xeon).", "r²SCAN response to a field in VASP, 4 runs (96 to 103 atoms): 1,952 to 3,382 s each on 16 vCPUs (AMD EPYC, Intel Xeon).", "r²SCAN+rVV10 force constants in VASP, 4 runs (96 to 103 atoms): 590 to 1,075 s each on 16 vCPUs (AMD EPYC, Intel Xeon).", "r²SCAN+rVV10 elastic constants in VASP, 6 runs (96 to 103 atoms): 838 to 2,617 s each on 16 vCPUs (AMD EPYC, Intel Xeon).", "HSE06 levels in VASP, 4 runs (96 to 103 atoms): 260 to 424 s each on 16 vCPUs (AMD EPYC, Intel Xeon).", "r²SCAN optical spectrum in VASP, 4 runs (96 to 103 atoms): 716 to 1,285 s each on 16 vCPUs (AMD EPYC, Intel Xeon).", "r²SCAN response to a field in VASP (again, by damped steps, as the Born charges had missed their sum rule) (96 atoms): 4,606 s on 16 vCPUs (AMD EPYC).", "melt and quench on the learned potential PET-MAD-S 1.6, 2 runs (96 atoms): 5,453 to 7,516 s each on 4 vCPUs (AMD EPYC)."]}